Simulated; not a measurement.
{"formula": "MgZn2O3", "space_group": "Cc", "property": "orbital make-up of the electronic states", "method": {"name": "r²SCAN, with Löwdin's projections of the states", "program": "our DFT code", "known_error": "In our tests on 61 crystals, our DFT code and VASP agreed within 0.05 eV on a centre and 1 point on a share nine times in ten, but another choice of orbitals often changes a share by 10 to 60% of itself, and typically moves a centre by 0.1 eV, or by 0.3 for an early metal's d and 0.7 for a metal's p."}, "notes": ["Our DFT code projects the states on free atoms' orbitals, made orthogonal by Löwdin's method, and our own script averages over energy, so counts and shares are approximate.", "A shell's centre is the mean energy of the middle 80% of its filled states, over all its element's atoms, and its marks are the means around their 10% and 90% points. Its count includes its share of the bonds, so a formally empty shell has one too.", "What a shell has below the lowest energy that is counted, as in the 2s bands of N, O and F, is left out, so its count can be short.", "In our tests against measurement (in arXiv:1505.05245 and arXiv:2007.11150), r²SCAN put the d states of Zn and Cd 1.6 to 3.2 eV too high.", "Energies are from the valence-band top, and states are counted down to −12 eV, or −17 for Zn 3d. A shell may have gaps between its marks, so its centre is a mean and needn't be a level. Weight in a distant band can pull a mark far out, and the centre too.", "The shares of the highest filled and the lowest empty state are means over any states that are degenerate with them. Those within 0.3 eV can differ, since a flatter band nearby can outweigh that state.", "The remaining notes are on the crystal's structure and ground state.", "The gap of an oxide of Zn, Cd, In or tetravalent Sn in r²SCAN is often half the real one."], "caution": "Some of these results are doubtful; see the notes after them.", "structure": {"cell": {"a": 5.576, "b": 9.65, "c": 5.587, "beta": 109.62}, "sites": [["Mg", "4a", 0, 0.0844, 0], ["Zn", "4a", 0.0005, 0.2495, 0.5022], ["Zn", "4a", 0.0031, 0.4174, 0.0023], ["O", "4a", 0.3742, 0.0837, 0.1265], ["O", "4a", 0.377, 0.25, 0.6264], ["O", "4a", 0.3783, 0.4184, 0.1275]], "relaxed_in": "r²SCAN", "starting_structure": "a calculated one from the Alexandria database"}, "values": {"filled_shells": {"Zn 3d": {"electrons_per_atom": 9.9, "centre_eV": -4.33, "lower_mark_eV": -5.3, "upper_mark_eV": -1.9}, "O 2p": {"electrons_per_atom": 5.4, "centre_eV": -2.52, "lower_mark_eV": -5.2, "upper_mark_eV": -0.6}}, "shares_within_0.3_eV_of_the_valence_band_top_percent": {"O 2p": 77, "Zn 3d": 21, "the rest": 2}, "shares_within_0.3_eV_of_the_conduction_band_bottom_percent": {"O 2p": 8, "the rest": 92}, "shares_of_the_highest_filled_state_percent": {"O 2p": 77, "Zn 3d": 22, "the rest": 2}, "shares_of_the_lowest_empty_state_percent": {"O 2p": 2, "the rest": 98}}, "ground_state": {"method": "r²SCAN", "program": "our DFT code", "energy_above_hull_meV_per_atom": 47, "magnetic_order": "none"}, "notes_on_the_results": {"notes": ["The rest of the states lies in shells that aren't named, such as most elements' outer s, or in no orbital, as between the atoms. At the conduction-band bottom it is so large that the named shells are a poor description. Most metals' empty p shells aren't projected on, so their neighbours' counts and shares take in part of that weight.", "The remaining notes are on the crystal's structure and ground state.", "Learned potentials relaxed some other structures of this formula and put them higher, and DFT didn't calculate them, so one may still be lower."]}, "run_times": {"this_property": ["Our DFT code, r²SCAN single point with density of states (12 atoms, 180 k-points, 1,584-point k-mesh for the density of states): 26 s on 16 vCPUs (AMD EPYC)."]}}